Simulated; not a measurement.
{"formula": "PdSiTe4", "space_group": "C2/m", "property": "band gap", "method": {"name": "HSE06, without phonons or spin–orbit coupling, but for the values that name the coupling", "program": "dft", "known_error": "In our tests HSE06 closed several narrow gaps, of up to 0.3 eV, and an optical one of 0.75 eV. A zero can also be false where the real crystal has a lower symmetry."}, "notes": ["The calculation keeps the crystal's symmetry, so it could miss a gap that needs orbitals or charges to order, or atoms to pair."], "structure": {"cell": {"a": 12.182, "b": 3.923, "c": 6.682, "beta": 100.34}, "sites": [["Pd", "2a", 0, 0, 0], ["Si", "2d", 0, 0.5, 0.5], ["Te", "4i", 0.1279, 0, 0.3733], ["Te", "4i", 0.378, 0, 0.1274]], "relaxed_in": "r²SCAN+rVV10", "starting_structure": "a calculated one from the Alexandria database"}, "values": {"band_gap_eV": 0.0, "band_gap_with_spin_orbit_eV": 0.0}, "ground_state": {"method": "r²SCAN+rVV10", "program": "dft", "energy_above_hull_meV_per_atom": 34, "band_gap_eV": 0.0, "band_gap_with_spin_orbit_eV": 0.0, "magnetic_order": "none"}, "notes_on_the_results": {"notes": ["The valence and conduction bands overlap, by at least 0.63 eV.", "When HSE06 is made self-consistent with spin–orbit coupling, any gap is still under 0.05 eV."]}, "run_times": {"this_property": ["HSE06 single point with band energies (6 atoms, 108 k-points, bands at 9 k-points): 23 s on 16 vCPUs (AMD EPYC).", "HSE06 single point (6 atoms, 108 k-points): 15 s on 16 vCPUs (AMD EPYC).", "HSE06+SOC single point with band energies (6 atoms, 108 k-points, bands at 2 k-points): 2.8 min on 16 vCPUs (AMD EPYC).", "Together these used 55 vCPU-minutes."]}}